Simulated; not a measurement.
{"series": "XPS lines: A vacancy of N, in a stack of amorphous HfO₂ between TiN(001) electrodes with 5.2 more O per nm², by its depth", "what_changes": "its depth. The atom with the hole differs too, as each member says", "about": "These values are gathered from the members' own records, and the series may have further members that aren't given here. A pair of members is compared in the methods that have both. The methods disagree on it if two put it in opposite orders, each by more than any stated margin, and it's otherwise too close to tell if one is within that margin. Signs are counted likewise. A percentage is null where the mean size is within the margin. Agreement between methods doesn't show that they're right.", "quantities": [{"quantity": "the change that the defect makes in an atom's Ti 2p binding energy, in eV", "methods_and_checks": ["XPS binding energies by ΔSCF in VASP 6.6.1, with plane waves to 420 eV and PAW potentials, in the meta-GGA r²SCAN, the meta-GGA LAK and the GGA PBEsol, each self-consistent. A binding energy is the total energy with one core electron taken from one atom, less the ground state's, with the atoms held. The valence electrons relax about the hole. The hole is spherical and has no spin, and the other core electrons are frozen, so there are no multiplets, spin–orbit splittings, satellites or widths. The structures were relaxed beforehand in our DFT code's r²SCAN. The runs have the one k-point (¼, ¼, 0), 0.2 eV of Gaussian smearing and no spin. The electron goes to the Fermi level, so the cell stays neutral. The hole's periodic images are removed by this study's own model of a Gaussian charge between grounded plates, with the oxide's calculated optical permittivity. The metal's electrons screen the hole, partly on its own atom, whose gain is counted in the bands within about 1 eV of the Fermi level. Holes are made only in the metal and within about 5.5 Å of it, since in so small a cell a further one and its images can pull the oxide's conduction band down to the Fermi level. The defect has the lowest form that a search found near its site, from starts that were built by rule or proposed by learned potentials. It's named as it was built, and its bonds show what it became. Only a few of the added and near atoms have a hole. Most near ones were picked for a bond to an added atom or for the largest change of their potential in our DFT code, so they aren't typical. The Fermi level sets its charge. Its own images are removed by that model too, with the static permittivity and a charge that is fitted to the far atoms' levels. Each binding energy is calculated as a difference from the same line in a gas, and put on an absolute scale by the measured Ti 2p₃/₂ at 465.4 eV in TiCl₄ (as given in Kahk, Faraday Discuss., 236, 364, 2022). A shift uses no measured value. Against measurements, this study's HSE06 values (r²SCAN's at metals) were off on average by 0.32 eV (28.4%) in 55 shifts of atoms at interfaces or defects (with the right sign in 50 of the 51 of 0.3 eV or more), 0.33 eV (12.1%) in 16 shifts between layers (with the right sign in 16 of the 16 of 0.3 eV or more) and 0.42 eV (42% of a typical shift of 1 eV) in 38 lines counted from another element's or from a metal's Fermi level. Our marks are 25% with nine right signs in ten for each of the first two groups, and 0.5 eV for the third. By those, the first misses. Without GeO₂'s values, whose miss led us to change Ge's PAW file, the first group was 0.29 eV (26.6%) off, and the first misses. 49 more measured values have no calculated one. A measured peak's assignment to a bonding is itself often inferred, and some were measured on another shell, as Ga's and Ge's 3d. As a test of the frozen core, HSE06's shifts between gas molecules were set against all-electron ΔSCF in PySCF: Ti 2p was, in one shift, 0.29 eV (7%) too large. Each value is one atom's, in one small model, and atoms of one bonding differ by a few tenths of an eV in a glass. The core is frozen but for the hole."], "members": [{"member": "a vacancy of N (built at N69), 4.3 Å into the electrode from the electrode's outer plane at interface 1: Ti101, 2.2 Å from the defect's centre, with bonds to five N", "note": "With the defect, 17 bonds beyond the defect's own atoms have formed or broken, so the changes include a rearrangement of the stack.", "r²SCAN": -0.49, "LAK": -0.5, "PBEsol": -0.45}, {"member": "a vacancy of N (built at N114), in the electrode's outer plane at interface 1: Ti126, 2.2 Å from the defect's centre, with bonds to four N and two O", "note": "With the defect, O188 lies 2.9 Å from its own site in the clean stack; O188 has moved onto the site of N114.", "r²SCAN": -0.07, "LAK": -0.08, "PBEsol": -0.05}], "agreement": {"margin": 0.1, "all methods": {"on_each_member's_sign": {"agree": 1, "disagree": 0, "too_close_to_tell": 1}, "on_each_pair's_order": {"agree": 1, "disagree": 0}}, "LAK against r²SCAN": {"on_each_member's_sign": {"agree": 1, "disagree": 0, "too_close_to_tell": 1}, "on_each_pair's_order": {"agree": 1, "disagree": 0}, "mean_difference": -0.01, "mean_absolute_difference_as_percent_of_the_mean_size": 3.6, "mean_absolute_difference_in_changes_between_members_as_percent_of_their_mean_size": 0.0}, "PBEsol against r²SCAN": {"on_each_member's_sign": {"agree": 1, "disagree": 0, "too_close_to_tell": 1}, "on_each_pair's_order": {"agree": 1, "disagree": 0}, "mean_difference": 0.03, "mean_absolute_difference_as_percent_of_the_mean_size": 10.7, "mean_absolute_difference_in_changes_between_members_as_percent_of_their_mean_size": 4.8}}}]}